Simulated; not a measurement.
{"formula": "Fr3Mn2Br7", "space_group": "I4/mmm", "property": "magnetic ground state among collinear orders", "method": {"name": "r²SCAN+U+rVV10 (U = 1.7 eV on Mn)", "program": "dft", "known_error": "On oxides and halides with a U in our tests, it told rightly whether a magnet has a net moment or is an antiferromagnet in 158 of 184, missed measured ordered moments by 0.3 μB on average, and gave an order to 10 of 11 that really have none."}, "notes": ["The moments are spins alone, and a site's is that within a sphere whose radius is about 0.4 of its atom's shortest bond.", "The values with spin–orbit coupling rest on a further run, with no atom moved and the spins started along c. All the others leave it out.", "Nearly all the compounds of Fr from which the hull is built are copies of like elements' compounds, so a missing competing phase is likelier than usual.", "In our tests on five chlorides and bromides, the gap in r²SCAN with a U was up to 1.5 eV too narrow."], "caution": "Some of these results are doubtful; see the notes after them.", "values": {"magnetic_order": "antiferromagnetic", "kind_of_order_is_decided_in_this_method": true, "net_moment_μB_per_formula_unit": 0.0, "site_moments_μB": {"Mn": [4.53, -4.53]}, "with_spin_orbit": {"sizes_of_spin_moments_μB": {"Mn": 4.52}}, "without_it_on_the_same_k_points": {"sizes_of_spin_moments_μB": {"Mn": 4.53}}, "list_of_orders": [{"order": "the ground state's order (spins opposed in all of the Mn–Mn pairs at 5.42 Å, all at 5.48 Å and half at 9.61 Å)", "energy_meV_per_magnetic_atom": -24}, {"order": "spins opposed in all of the Mn–Mn pairs at 5.42 Å, none at 5.48 Å and half at 9.61 Å", "energy_meV_per_magnetic_atom": -23}, {"order": "spins opposed in half of the Mn–Mn pairs at 5.42 Å, all at 5.48 Å and half at 9.61 Å", "energy_meV_per_magnetic_atom": -16.4}, {"order": "spins opposed in half of the Mn–Mn pairs at 5.42 Å, none at 5.48 Å and half at 9.61 Å", "energy_meV_per_magnetic_atom": -12.9}, {"order": "parallel spins", "energy_meV_per_magnetic_atom": 0}]}, "structure": {"cell": {"a": 5.416, "c": 28.602}, "sites": [["Fr", "2a", 0, 0, 0], ["Fr", "4e", 0, 0, 0.1826], ["Mn", "4e", 0, 0, 0.4042], ["Br", "2b", 0, 0, 0.5], ["Br", "4e", 0, 0, 0.3113], ["Br", "8g", 0, 0.5, 0.0932]], "relaxed_in": "r²SCAN+U+rVV10 (U = 1.7 eV on Mn)", "starting_structure": "a guess, made by putting other elements into another crystal's structure, with its cell estimated from like compounds, by learned potentials and a fit to DFT's volumes"}, "ground_state": {"method": "r²SCAN+U+rVV10", "program": "dft", "energy_above_hull_meV_per_atom": 20}, "notes_on_the_results": {"notes": ["By their coarse meshes of k-points, the list's energies can be several meV off.", "Spins are opposed in all of the Mn–Mn pairs at 5.42 Å and in all at 5.48 Å. The pairs that Br bridges at over 140° are Mn–Br–Mn at 5.42 Å (177°) and 5.48 Å (180°), all opposed.", "This is the lowest state found from eight collinear starts. The list's distances and energies, per Mn, are from rougher runs with fewer k-points, on the structure relaxed from parallel spins. With the full k-points, and relaxed only where that promised a gain, this state lies 24 meV per Mn below parallel spins. Relaxing this order promised next to no gain, so its structure is the one to which the parallel start relaxed. The list leaves out further states, from −5.9 up."]}}